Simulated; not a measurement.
{"formula": "NaBa2NpO6", "space_group": "Fm-3m", "property": "refractive index and optical absorption", "method": {"name": "r²SCAN by independent particles, moved to HSE06's gap, without excitons, local fields, phonons or spin–orbit coupling", "program": "dft", "known_error": "In our tests on 54 crystals with direct gaps over 1.2 eV, it missed the refractive index measured below the gap by 3% on average, while Abbe numbers were about a quarter too high, and absorption near the edge was often only half the measured."}, "notes": ["The onsets share the error of HSE06's gap. In our three tests on gaps that end in an empty f level, HSE06 without spin–orbit coupling lay 0 to 1.1 eV above the measured optical gap.", "Coordinates of k are in the reciprocal axes of the conventional cell.", "The remaining notes are on the crystal's structure and ground state.", "Where empty 5f levels set the gap, that in r²SCAN can be far narrower than a hybrid functional's, and we haven't tested it against measurement.", "With spin–orbit coupling a gap in r²SCAN is usually too narrow, so it needn't be nearer the real one than the gap without."], "caution": "Some of these results are doubtful; see the notes after them.", "structure": {"cell": {"a": 8.555}, "sites": [["Na", "4a", 0, 0, 0], ["Ba", "8c", 0.25, 0.25, 0.25], ["Np", "4b", 0.5, 0.5, 0.5], ["O", "24e", 0.2657, 0, 0]], "relaxed_in": "r²SCAN", "starting_structure": "a guess, made by putting other elements into another crystal's structure, and relaxing or resizing it with learned potentials"}, "values": {"refractive_index_at_long_wavelengths": 1.99, "electronic_permittivity": 3.95, "refractive_index_at_589_nm": 2.04, "abbe_number": 26, "onset_of_direct_absorption_at_1_per_μm_eV": 3.85, "onset_above_band_gap_eV": 0.71, "onset_of_direct_absorption_at_10_per_μm_eV": 4.25, "direct_absorption_at_589_nm_per_μm": 0, "efficiency_of_an_ideal_solar_cell_0.5_μm_thick_by_direct_absorption_percent": 0.4}, "ground_state": {"method": "r²SCAN", "program": "dft", "energy_above_hull_meV_per_atom": 0, "magnetic_order": "none"}, "notes_on_the_results": {"notes": ["Every transition is moved up by 1.80 eV, which makes the least direct gap 3.16 eV, as in HSE06. That is also its band gap, to within 0.02 eV.", "The transition across r²SCAN's least direct gap, at a point near k = (0.59, 0.59, 0), is forbidden or nearly so: its Kane energy 2|p|²/m is under 0.01 eV. No transition at that point up to 3.0 eV higher has a mean Kane energy of 1 eV.", "Direct absorption that is under 1 per μm, but can still matter in a thick piece, begins at the least direct gap of 3.16 eV.", "Up to 10 eV, the mean ε₂, smoothed by 0.1 eV, has peaks of 4.0 at 4.9 eV, 6.5 at 7.4 eV and 8.0 at 9.0 eV.", "Sunlight (AM1.5G) offers 1.2 mA/cm² above the band gap of 3.15 eV, of which a film 500 nm thick on a mirror, with no reflection at its front, absorbs 0.2. With only the radiative loss of a perfect absorber with that gap, a film's efficiency would be 0.4%. That is as uncertain as the absorption near the edge.", "The shift exceeds the gap that it corrects, so the strength of the absorption near the edge is uncertain. With an empty 5f shell, the real absorption can begin far under HSE06's gap. UO₃'s begins about 1 eV under it (Wei et al., Chem. Sci. 16, 6744, 2025), and uranyl salts absorb from 2.5 eV (Skrodzki et al., Sci. Rep. 8, 11629, 2018), though our HSE06 gives UO₂F₂ a gap of 5.0 eV. If p, d or f levels of Np form a band edge, spin–orbit coupling mixes them, which can brighten a weak or forbidden transition, though not one that parity forbids. r²SCAN misplaces the f levels of Np, so the transitions from or to them are unreliable.", "Spin–orbit coupling, which is left out, narrows the least direct gap by 0.38 eV, and may move the onsets by as much. A solar cell's efficiency could be far from this one."]}, "run_times": {"this_property": ["HSE06 single point with band energies (10 atoms, 5×5×5 k-mesh, bands at 7 k-points): 57 s on 16 vCPUs (AMD EPYC).", "r²SCAN single point with independent-particle optics, 2 runs (10 atoms, 5×5×5 k-mesh): 9 s (1 k-point for the optics, 36 empty bands) and 2.3 min (55 empty bands, k·p interpolation between the k-points) on 4 vCPUs (Intel Xeon).", "Together these used 25 vCPU-minutes."]}}